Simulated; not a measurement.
{"step": "CH2CH* → CH2C* + H*", "face": "RuAl(110)", "about": "Part of a network of reactions for the thermal atomic layer deposition of RuAl on itself. The slab was cut from the crystal at rev-vdW-DF2's lattice (a = 2.993 Å), and is 6.3 Å thick, with its lowest 50% of atoms held and Al and Ru outermost. In rev-vdW-DF2 its surface energy is 42% above that of the lowest face that was tried, (100), at chemical potentials midway between those of the film's equilibria with its two neighbouring solids. In rev-vdW-DF2's tests of this slab with Cl, CO and an adatom, a finer k-mesh than the energies' moved an energy of adsorption by up to 0.007 eV (0.4%), a wider cell (where the site was the same) by 0.01 eV (0.6%), and more held layers by 0.05 eV (2.7%), where the percentages are of those energies' mean size. The clean slab has no moment in rev-vdW-DF2, but r²SCAN+rVV10 has a magnetic state that is 1 meV an atom lower, which isn't used.", "method": "Plane-wave PAW DFT in our DFT code. rev-vdW-DF2 made the structures and vibrations, from starts that learned potentials proposed, and r²SCAN+rVV10, optB88-vdW and RPBE are single points on those structures. optB88-vdW is close kin to rev-vdW-DF2, so their agreement shows little, and RPBE has no dispersion, so it binds large fragments too weakly. A star marks what is adsorbed. Each fragment is alone in its cell on a clean face, where a film that grows is crowded and rough. Energies are electronic, with no zero-point energy unless they say so. The slab is Al32Ru32, with its lowest 32 atoms held, in a cell of 1.01 nm² by 22.5 Å, with a dipole correction. Its k-mesh is 2×2 shifted for structures and 3×3 for energies, which are extrapolated from a Gaussian smearing of 0.2 eV. Each energy had a search for lower electronic states. rev-vdW-DF2's also tested for a magnet, and the other methods have spin only where it found one. Wavenumbers are with the slab held still, so by the reduced mass the stretch of a bond to one of its atoms is too low, by up to about half where that atom is much the lighter. Reactants and products are each at their lowest found, and apart, from runs that aren't among those timed here. Atoms count as bonded within 1.22 times the sum of their covalent radii plus 0.1 Å, and hollows of different stacking aren't told apart.", "search": "The learned potential PET-MAD began 18 scans and 40 guesses with the bonds half made, and refined the lowest, which it also tried at 24 other places. Another learned potential climbed from 32 copies of the lowest tops. DFT tried 2 of the lowest paths, and a lower one may exist. Moves between sites and conformers are taken to be faster than the step. One calculator jumped between all these structures, which is the likely cause of any warning on its trajectory's energy.", "known_errors": ["Against 15 barriers of small molecules on Ru, Rh, Ir and NiAl, derived from measurements (three are those of functionals that match molecular beams, one of them RPBE), the mean absolute error was 0.41 eV (46% of the mean size) in rev-vdW-DF2, 0.50 (55%) in r²SCAN+rVV10, 0.35 (39%) in optB88-vdW and 0.16 (18%) in RPBE. On average rev-vdW-DF2 put the 7 from the gas 0.56 eV (77%) too low, the 5 splittings on the surface 0.29 eV (31%) too low and the 3 recombinations 0.28 eV (22%) too high. In rev-vdW-DF2, 29 differences between them of over 0.2 eV (0.87 on average) were 58% off, and 86% had the right sign. So rev-vdW-DF2 missed our pass mark (0.2 eV and 25%, with differences under 50% off and 85% right in sign). RPBE met it. Trends between faces are barely tested. No measured case had a halogen, a precursor or a large ligand, or was on Mo or a silicide.", "A random 162 steps were searched again on PET-MAD alone, about three times as hard and from another seed. In rev-vdW-DF2 its top was over 0.1 eV lower (about 14% of a typical barrier) in 24, and that much higher in 11. Only 10 of the lower ones were converged saddles that lead to the products, and those were at most 0.5 eV lower.", "As a test of the program alone, VASP made r²SCAN+rVV10 single points on the same structures for 1099 steps of smaller fragments without spin. Its barriers differed from our DFT code's by a mean 0.004 eV (0.6% of their mean size), and by at most 0.03."], "outcome": "The top is a saddle that was converged on DFT's forces, with a negative curvature along its mode. DFT relaxations from its two sides gave the structures before and after it. Those could stop at 0.05 eV/Å, so either may be a shelf and no true minimum.", "top_above_the_reactants_eV": {"rev-vdW-DF2": 0.37, "r²SCAN+rVV10": 0.35, "optB88-vdW": 0.44, "RPBE": 0.41, "range": "0.09 eV, 23% of their mean size (0.09 eV without RPBE)"}, "reaction_energy_eV": {"rev-vdW-DF2": -0.37, "r²SCAN+rVV10": -0.51, "optB88-vdW": -0.31, "RPBE": -0.34, "range": "0.20 eV, 52% of their mean size (0.20 eV without RPBE)", "signs": "agree"}, "rates": {"about": "By transition-state theory, at kT/h over the highest in free energy of the top and the two sides, with no tunnelling, diffusion or count of equivalent paths. Where two fragments meet, a constant is per site, and is to be multiplied by both coverages. The adsorbate's atoms vibrate harmonically on a rigid slab, with imaginary modes and those under 50 cm⁻¹ raised to that, which understates the entropy of what is loosely bound.", "°C": [200, 300, 400], "forward": {"rev-vdW-DF2_zero_point_change_to_the_top_eV": -0.15, "rev-vdW-DF2_prefactor_over_the_top_at_300_°C_per_s": "1.7e+13", "log10_rate_constant_per_s": {"rev-vdW-DF2": [10.8, 11.3, 11.6], "r²SCAN+rVV10": [11.0, 11.4, 11.8], "optB88-vdW": [10.1, 10.7, 11.2], "RPBE": [10.4, 11.0, 11.4], "range": [0.9, 0.7, 0.6], "range_without_RPBE": [0.9, 0.7, 0.6]}}, "backward": {"rev-vdW-DF2_zero_point_change_to_the_top_eV": -0.02, "rev-vdW-DF2_prefactor_over_the_top_at_300_°C_per_s": "7.1e+12", "log10_rate_constant_per_s": {"rev-vdW-DF2": [5.0, 6.4, 7.4], "r²SCAN+rVV10": [3.8, 5.5, 6.6], "optB88-vdW": [5.0, 6.4, 7.4], "RPBE": [5.1, 6.5, 7.5], "range": [1.3, 1.0, 0.9], "range_without_RPBE": [1.2, 0.9, 0.8]}}}, "in_rev-vdW-DF2": {"apart": {"CH2CH*": "C to 1 Al and 2 Ru; C to 1 Ru", "CH2C*": "C to 2 Al and 2 Ru; C to 1 Ru", "H*": "H to 2 Ru"}, "along_the_path": {"before": {"eV_against_the_top_on_the_structures_mesh": -0.02, "parting_C1–H2_Å": 1.2, "bonded": "C to 1 Al and 2 Ru; H to 1 Ru; C to 1 Ru"}, "top": {"eV_against_the_top_on_the_structures_mesh": 0.0, "parting_C1–H2_Å": 1.38, "bonded": "C to 1 Al and 2 Ru; H to 1 Ru; C to 1 Ru"}, "after": {"eV_against_the_top_on_the_structures_mesh": -0.77, "parting_C1–H2_Å": 2.92, "bonded": "C to 1 Al and 2 Ru; H to 2 Ru; C to 1 Ru"}}, "at_the_top": {"bonds_to_the_slab_Å": {"C1–Ru(s)": [1.94, 2.05], "C1–Al(s)": [2.31], "H2–Ru(s)": [1.72], "C3–Ru(s)": [2.26]}, "own_bonds_Å": {"C1–H2": 1.38, "C1–C3": 1.41, "C3–H4": 1.09, "C3–H5": 1.1}, "bader_charge_e": -0.7, "bader_charges_e": {"C1": -0.68, "H2": 0.0, "C3": -0.1, "H4": 0.04, "H5": 0.04}, "work_function_eV": {"clean": 4.91, "with_it": 4.68}, "d_band_centre_of_the_bonded_atoms_when_clean_eV": -0.83, "largest_move_of_a_slab_atom_Å": 0.14, "wavenumbers_cm-1": "445i 115 185 286 385 389 583 630 850 953 1279 1409 1781 2994 3070", "structure_Å": "C1 0.00 0.00 1.39; H2 1.07 0.76 1.81; C3 -0.56 -0.94 2.28; H4 -1.55 -0.78 2.71; H5 0.11 -1.54 2.91; Al(s) -1.53 1.02 -0.01; Ru(s) 1.13 0.92 0.10; Ru(s) -0.54 -1.48 0.08"}}, "run_times": ["a search for a fragment's poses with the learned potential PET-MAD (69 atoms): 161 s on 16 vCPUs (Intel Xeon).", "a search for a step's saddles with the learned potential PET-MAD (69 atoms): 524 s on 16 vCPUs (AMD EPYC).", "rev-vdW-DF2 search for a saddle and its ends in our DFT code, with the learned potential PET-MAD choosing the steps (69 atoms): 491 s on 16 vCPUs (AMD EPYC).", "rev-vdW-DF2 relaxation of a slab in our DFT code (64 atoms): 22 s on 16 vCPUs (AMD EPYC).", "rev-vdW-DF2 single point on a slab in our DFT code, with a search for lower electronic states, 3 runs (64 to 69 atoms): 40 to 566 s each on 16 vCPUs (Intel Xeon).", "r²SCAN+rVV10 single point on a slab in our DFT code, with a search for lower electronic states, 2 runs (64 to 69 atoms): 60 to 174 s each on 16 vCPUs (AMD EPYC, Intel Xeon).", "optB88-vdW single point on a slab in our DFT code, with a search for lower electronic states, 2 runs (64 to 69 atoms): 41 to 61 s each on 16 vCPUs (Intel Xeon).", "RPBE single point on a slab in our DFT code, with a search for lower electronic states, 2 runs (64 to 69 atoms): 22 to 56 s each on 16 vCPUs (Intel Xeon).", "searches for saddles and their ends with a learned potential, and not DFT (69 atoms): 29 s on one shared H100.", "rev-vdW-DF2 force constants of an adsorbate by finite differences in our DFT code (69 atoms): 572 s on 16 vCPUs (Intel Xeon)."]}